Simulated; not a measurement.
{"formula": "VRhP", "space_group": "Pnma", "property": "orbital make-up of the electronic states", "method": {"name": "r²SCAN, with Löwdin's projections of the states", "program": "our DFT code", "known_error": "In our tests on 61 crystals, our DFT code and VASP agreed within 0.05 eV on a centre and 1 point on a share nine times in ten, but another choice of orbitals often changes a share by 10 to 60% of itself, and typically moves a centre by 0.1 eV, or by 0.3 for an early metal's d and 0.7 for a metal's p."}, "notes": ["Our DFT code projects the states on free atoms' orbitals, made orthogonal by Löwdin's method, and our own script averages over energy, so counts and shares are approximate.", "A shell's centre is the mean energy of the middle 80% of its filled states, over all its element's atoms, and its marks are the means around their 10% and 90% points. Its count includes its share of the bonds, so a formally empty shell has one too.", "Energies are from the valence-band top, and states are counted down to −12 eV, or −17 for V 3d and P 3p. A shell may have gaps between its marks, so its centre is a mean and needn't be a level. Weight in a distant band can pull a mark far out, and the centre too.", "The shares of the highest filled and the lowest empty state are means over any states that are degenerate with them. Those within 0.3 eV can differ, since a flatter band nearby can outweigh that state.", "The rest of the states lies in shells that aren't named, such as most elements' outer s, or in no orbital, as between the atoms. Most metals' empty p shells aren't projected on, so their neighbours' counts and shares take in part of that weight.", "The remaining notes are on the crystal's structure and ground state.", "r²SCAN can choose the wrong magnetic order, or give one to a crystal that really has none."], "caution": "The crystal's structure or ground state is in some doubt; see the notes after the results.", "structure": {"cell": {"a": 6.113, "b": 3.723, "c": 6.997}, "sites": [["V", "4c", 0.0283, 0.25, 0.1699], ["Rh", "4c", 0.1456, 0.25, 0.5655], ["P", "4c", 0.257, 0.25, 0.8771]], "relaxed_in": "r²SCAN", "starting_structure": "a calculated one, made by putting other elements into a structure from the Materials Project or the Crystallography Open Database and relaxing it with the learned potential PET-OMat"}, "values": {"filled_shells": {"V 3d": {"electrons_per_atom": 3.9, "centre_eV": -1.88, "lower_mark_eV": -5.4, "upper_mark_eV": -0.5}, "Rh 4d": {"electrons_per_atom": 8.2, "centre_eV": -3.74, "lower_mark_eV": -6.4, "upper_mark_eV": -1.4}, "P 3p": {"electrons_per_atom": 3.6, "centre_eV": -5.4, "lower_mark_eV": -7.3, "upper_mark_eV": -1.9}}, "shares_within_0.3_eV_of_the_valence_band_top_percent": {"V 3d": 68, "Rh 4d": 18, "P 3p": 8, "the rest": 6}, "shares_within_0.3_eV_of_the_conduction_band_bottom_percent": {"V 3d": 59, "Rh 4d": 26, "P 3p": 11, "the rest": 3}, "shares_of_the_highest_filled_state_percent": {"V 3d": 74, "Rh 4d": 14, "P 3p": 3, "the rest": 10}, "shares_of_the_lowest_empty_state_percent": {"V 3d": 54, "Rh 4d": 26, "P 3p": 18, "the rest": 2}}, "ground_state": {"method": "r²SCAN", "program": "our DFT code", "energy_above_hull_meV_per_atom": 0, "magnetic_order": "antiferromagnetic"}, "notes_on_the_results": {"notes": ["The remaining notes are on the crystal's structure and ground state.", "Calculated moments can open a gap as narrow as this crystal's in one that is really a metal, as r²SCAN's do in TaSe₂, though a real gap may also be wider."]}, "run_times": {"this_property": ["Our DFT code, r²SCAN single point with density of states (12 atoms, 200 k-points, 1,080-point k-mesh for the density of states, spin-polarised): 91 s on 16 vCPUs (AMD EPYC)."]}}